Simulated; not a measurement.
{"material": "amorphous SiO₂/largely crystalline HfO₂ with an oxide layer of 50% Nb and 50% Zr, at 10.9×10¹⁴ cations/cm²", "family": "thinner and thicker dipole layers between amorphous silica and largely crystalline hafnia", "design": {"dopant": "Zr", "codopant": "Nb", "share": 50, "cations": 12}, "added_cations_1e14_per_cm2": {"Nb": 5.44, "Zr": 5.44}, "method": "Learned potentials made this structure. NEP89 quenched the two films, and PET-MAD relaxed them, and then, with every mass set to 25 u, melted the middle of the stack at 5000 K, held it at 3200 K for 4.5 ps, cooled it to 1400 K in 9 ps and then to 100 K, and relaxed it. r²SCAN at 500 eV (PAW, Γ point, dipole correction) then relaxed it for up to 12 steps, towards 0.12 eV/Å. Atoms tagged 0 stayed where the potentials put them, and those tagged 2 moved as one body. The undoped stacks' and crystalline oxides' values were calculated beforehand in the DFT code, with the same PAW files. A threshold shift is the vacuum step of a blank, which is the same stack with a layer of HfO₂, less this stack's. The blank's layer has as many cations as this one. What HSE06 adds to the blank is taken from a blank with eight. No cell was tested for whether bonds still join the silica to the hafnia.", "check_against_measurements": "At this dose the method failed its check. With La, Al and Y, mean shifts from the blank were 0.37 V off, where predicting no shift gives 0.29, though the three came out in the measured order. From the stack with no layer, which wasn't the check's zero, they were 0.20 V off. The measured values were interpolated or scaled from other doses, and the other elements and quantities are unchecked at this one. No measured shift was compared for Nb. No measured shift was compared for Zr.", "limits": "There is no silicon channel, gate metal or fixed charge, and the layer was put at the interface by hand. The potentials have no explicit long-range electrostatics. PET-MAD's energies favour large dipoles more than r²SCAN's do, so it probably exaggerates differences between layers. The slab's free faces can set its gap. The melt's height is fixed by an assumed volume for each oxide, which the added thickness mostly repeats.", "note": "This is one small glass. Its step scatters from glass to glass by 0.6 to 1.2 V, depending on the layer, so only the mean of many is a prediction. A state's shares are as the DFT code divides it among the atoms, and another division would give other shares.", "zero_of_the_shifts": "The blank only adds HfO₂ to HfO₂, which should shift nothing, yet its vacuum step lies 0.41 ± 0.05 V from that of the stack with no layer, for an unknown cause. So the zero of these shifts is unsure by about that much, and those from the blank were mostly more negative than the measured ones. This layer's mean shift is negative from the blank and positive from the stack with no layer, so the calculation doesn't show which way it moves a threshold.", "threshold_shift_of_all_cells_V": {"mean": -0.252, "standard_error": 0.07, "cells": 127, "mean_from_the_stack_with_no_layer": 0.148}, "r2SCAN": {"vacuum_step_hafnia_less_silica_eV": -1.427, "slab_gap_eV": 3.261, "highest_filled_state_shares": {"O": 0.95, "Si": 0.0, "Hf": 0.05, "Zr": 0.0, "Nb": 0.0}, "lowest_empty_state_shares": {"O": 0.32, "Si": 0.01, "Hf": 0.01, "Zr": 0.02, "Nb": 0.63}, "threshold_shift_V": -0.181, "largest_force_left_eV_per_angstrom": 0.099, "dopants": {"Nb": {"effective_coordination_number": 4.38, "oxygen_bond_angstrom": 1.899, "share_of_its_oxygens_on_Si": 0.12, "share_of_its_oxygens_on_Hf": 0.56}, "Zr": {"effective_coordination_number": 5.41, "oxygen_bond_angstrom": 2.086, "share_of_its_oxygens_on_Si": 0.31, "share_of_its_oxygens_on_Hf": 0.35}}, "Si_O_Si_bridges": 43, "oxygens_on_one_Si": 10, "O_O_bonds": 0}, "structure_from_the_learned_potentials": {"cell_angstrom": [10.5, 10.5, 31.0], "elements": "O Si O O O O Si O O O Si O O O Si O O Si O Si O Si O O O Si O Si Si O Si Si O O O O Si O O O O O Si O O O O O Si Si Si Si O O O O O O O O Si O O Si Si Si O O Si O Si O Hf O O O Hf Hf Hf O O O Hf Hf O O O Hf Hf O O Hf O O O O Hf O O Hf Hf Hf O O O O O O Hf O Hf O O O O O Hf O Hf Hf O Hf O Hf O O O O O O Hf O Hf O O O O O Hf Hf O O O O O Zr O Zr O O Nb O O O O O O O O O Nb Nb O O O O Nb O Zr O O O Zr Nb O O Zr Nb Zr O O O O", "tags": "101011110110010110111010100010111101110000100001001010100100000101101100222222211122122112121111122112221122211121212121212121212211221212111211111111111111111111111111111111111111111", "positions_angstrom": [[7.291, 10.427, 13.151], [9.276, 6.598, 8.785], [2.089, 9.926, 10.986], [2.996, 5.014, 5.068], [9.087, 1.136, 10.694], [9.645, 7.143, 14.7], [9.831, 1.807, 11.988], [0.768, 8.443, 12.859], [1.563, 6.036, 6.798], [8.571, 6.477, 10.242], [2.158, 8.629, 12.008], [9.256, 2.443, 7.352], [2.486, 1.594, 8.792], [1.899, 4.759, 10.688], [8.118, 1.306, 7.241], [7.253, 9.798, 10.599], [4.285, 5.83, 12.139], [5.619, 5.34, 8.339], [4.023, 1.012, 10.899], [2.955, 0.363, 9.896], [8.869, 5.578, 12.833], [3.418, 9.474, 7.322], [2.326, 7.278, 11.107], [8.483, 7.932, 8.266], [4.618, 3.446, 11.5], [4.455, 5.193, 5.77], [5.246, 6.572, 5.408], [1.819, 4.564, 6.135], [5.094, 1.913, 11.647], [4.248, 5.209, 7.428], [0.324, 0.424, 14.511], [0.622, 3.804, 10.273], [1.938, 0.139, 14.678], [8.647, 2.423, 12.944], [0.328, 7.123, 8.731], [8.688, 8.388, 12.458], [7.312, 9.195, 12.118], [1.96, 5.559, 13.187], [0.644, 3.569, 8.639], [4.739, 2.2, 7.485], [10.146, 8.079, 6.357], [4.772, 8.794, 6.746], [9.83, 8.37, 13.586], [6.522, 4.073, 7.819], [7.016, 1.912, 6.207], [3.622, 9.763, 8.924], [6.17, 6.789, 7.866], [3.402, 1.466, 16.866], [5.922, 2.996, 6.728], [5.887, 7.631, 6.493], [7.57, 0.851, 10.204], [8.675, 8.676, 6.841], [9.6, 4.299, 10.631], [8.685, 10.321, 6.889], [0.643, 2.533, 11.276], [0.257, 4.085, 6.032], [2.465, 3.141, 6.656], [6.945, 4.742, 11.43], [2.119, 8.528, 7.175], [7.323, 1.287, 8.656], [10.026, 3.853, 7.485], [3.101, 0.407, 6.589], [5.366, 3.873, 5.468], [5.351, 4.844, 11.286], [0.922, 7.451, 7.238], [8.498, 5.27, 11.322], [6.55, 1.814, 10.997], [9.201, 5.213, 7.886], [2.576, 5.814, 11.731], [5.109, 5.417, 9.822], [3.167, 1.871, 7.336], [7.318, 8.254, 6.003], [9.772, 2.517, 24.403], [8.417, 9.52, 25.863], [3.166, 6.016, 25.873], [8.417, 6.016, 25.865], [9.785, 6.015, 24.396], [7.115, 4.264, 25.502], [9.785, 9.518, 24.394], [9.597, 5.946, 22.182], [6.292, 5.626, 13.981], [7.46, 0.388, 15.868], [1.87, 7.766, 25.503], [7.122, 7.767, 25.494], [4.128, 4.081, 19.824], [8.358, 0.78, 23.913], [5.967, 2.519, 25.931], [0.237, 2.412, 20.067], [5.246, 5.657, 20.68], [3.109, 4.259, 23.922], [9.601, 2.734, 18.45], [1.862, 0.768, 25.51], [2.968, 6.131, 18.302], [1.328, 3.925, 16.742], [7.006, 1.459, 20.597], [9.322, 5.354, 16.64], [3.177, 7.971, 21.799], [0.714, 2.517, 25.932], [5.638, 4.264, 24.118], [0.291, 9.28, 20.524], [2.625, 4.182, 18.395], [4.532, 6.017, 24.4], [0.389, 4.264, 24.12], [5.977, 6.022, 25.923], [1.384, 7.406, 20.935], [9.288, 2.741, 21.892], [3.121, 7.769, 23.919], [5.636, 0.771, 24.118], [4.52, 2.518, 24.41], [1.053, 4.392, 19.929], [4.402, 7.464, 18.148], [4.158, 6.186, 22.253], [5.978, 9.515, 25.924], [4.292, 7.671, 20.122], [5.647, 7.768, 24.106], [6.932, 6.283, 21.723], [7.115, 0.77, 25.502], [6.322, 3.964, 21.177], [4.532, 9.518, 24.402], [8.064, 6.203, 18.139], [3.158, 2.52, 25.891], [8.082, 7.915, 21.87], [8.359, 4.258, 23.914], [8.165, 4.475, 21.747], [0.725, 6.02, 25.927], [4.181, 4.238, 16.941], [3.166, 9.52, 25.874], [1.644, 1.833, 21.556], [0.388, 0.771, 24.119], [3.107, 0.78, 23.924], [0.067, 6.077, 20.279], [0.057, 6.698, 18.35], [1.864, 4.264, 25.509], [8.409, 2.519, 25.882], [4.268, 9.592, 22.332], [0.399, 7.767, 24.11], [1.009, 8.777, 16.351], [8.372, 7.769, 23.909], [8.291, 0.629, 21.755], [5.364, 2.389, 20.27], [9.614, 9.425, 22.319], [0.724, 9.514, 25.926], [10.339, 4.178, 14.568], [1.846, 2.184, 18.876], [0.158, 0.824, 12.961], [7.204, 1.601, 14.188], [6.026, 8.731, 17.501], [2.936, 8.839, 15.317], [8.692, 5.128, 19.801], [6.166, 2.884, 18.35], [3.108, 0.81, 21.884], [4.297, 7.224, 15.372], [6.149, 6.33, 18.917], [10.345, 1.477, 15.62], [1.176, 9.905, 18.916], [5.218, 1.602, 13.225], [6.773, 8.064, 14.798], [9.784, 0.585, 20.388], [4.443, 10.052, 15.114], [3.297, 8.455, 13.196], [5.915, 3.729, 16.767], [7.265, 9.08, 16.25], [4.458, 2.179, 22.185], [7.971, 3.339, 15.484], [9.235, 7.867, 20.199], [5.606, 2.416, 15.435], [0.168, 7.207, 16.528], [8.62, 7.957, 17.114], [9.877, 3.144, 16.587], [3.957, 0.789, 20.033], [6.884, 5.433, 16.625], [2.644, 3.093, 14.384], [3.782, 1.428, 14.95], [5.308, 7.148, 13.778], [1.626, 6.344, 15.724], [1.9, 9.705, 21.688], [8.338, 5.268, 14.73], [1.606, 4.555, 14.802], [2.796, 0.376, 18.378], [6.064, 8.16, 12.315], [3.378, 9.032, 17.453], [7.087, 9.524, 21.702], [9.776, 9.649, 14.607]]}, "structure_after_r2SCAN": {"cell_angstrom": [10.5, 10.5, 31.0], "elements": "O Si O O O O Si O O O Si O O O Si O O Si O Si O Si O O O Si O Si Si O Si Si O O O O Si O O O O O Si O O O O O Si Si Si Si O O O O O O O O Si O O Si Si Si O O Si O Si O Hf O O O Hf Hf Hf O O O Hf Hf O O O Hf Hf O O Hf O O O O Hf O O Hf Hf Hf O O O O O O Hf O Hf O O O O O Hf O Hf Hf O Hf O Hf O O O O O O Hf O Hf O O O O O Hf Hf O O O O O Zr O Zr O O Nb O O O O O O O O O Nb Nb O O O O Nb O Zr O O O Zr Nb O O Zr Nb Zr O O O O", "tags": "101011110110010110111010100010111101110000100001001010100100000101101100222222211122122112121111122112221122211121212121212121212211221212111211111111111111111111111111111111111111111", "positions_angstrom": [[7.42, 10.591, 13.15], [9.276, 6.598, 8.785], [2.265, 10.095, 11.082], [2.996, 5.014, 5.068], [9.209, 1.272, 10.631], [9.814, 7.354, 14.632], [9.946, 1.95, 11.927], [0.969, 8.625, 12.884], [1.563, 6.036, 6.798], [8.521, 6.5, 10.211], [2.355, 8.756, 12.033], [9.256, 2.443, 7.352], [2.486, 1.594, 8.792], [1.963, 4.923, 10.585], [8.118, 1.306, 7.241], [7.358, 9.924, 10.608], [4.32, 5.9, 12.129], [5.619, 5.34, 8.339], [4.271, 1.057, 10.715], [3.06, 0.423, 9.881], [8.895, 5.778, 12.798], [3.418, 9.474, 7.322], [2.488, 7.459, 11.057], [8.483, 7.932, 8.266], [4.641, 3.518, 11.374], [4.455, 5.193, 5.77], [5.246, 6.572, 5.408], [1.819, 4.564, 6.135], [5.215, 2.027, 11.537], [4.248, 5.209, 7.428], [0.46, 0.644, 14.477], [0.693, 3.926, 10.249], [2.08, 0.386, 14.579], [8.788, 2.624, 12.864], [0.328, 7.123, 8.731], [8.886, 8.608, 12.406], [7.462, 9.352, 12.128], [1.934, 5.79, 13.057], [0.644, 3.569, 8.639], [4.739, 2.2, 7.485], [10.146, 8.079, 6.357], [4.772, 8.794, 6.746], [10.009, 8.582, 13.547], [6.522, 4.073, 7.819], [7.016, 1.912, 6.207], [3.622, 9.763, 8.924], [6.17, 6.789, 7.866], [3.561, 1.83, 16.706], [5.922, 2.996, 6.728], [5.887, 7.631, 6.493], [7.679, 0.962, 10.199], [8.675, 8.676, 6.841], [9.67, 4.4, 10.658], [8.685, 10.321, 6.889], [0.776, 2.671, 11.261], [0.257, 4.085, 6.032], [2.465, 3.141, 6.656], [6.967, 4.794, 11.496], [2.119, 8.528, 7.175], [7.323, 1.287, 8.656], [10.026, 3.853, 7.485], [3.101, 0.407, 6.589], [5.366, 3.873, 5.468], [5.378, 4.931, 11.289], [0.922, 7.451, 7.238], [8.514, 5.336, 11.329], [6.72, 1.986, 10.992], [9.201, 5.213, 7.886], [2.657, 5.964, 11.645], [5.172, 5.512, 9.826], [3.167, 1.871, 7.336], [7.318, 8.254, 6.003], [10.085, 3.169, 24.296], [8.73, 10.173, 25.756], [3.479, 6.669, 25.766], [8.73, 6.669, 25.758], [10.098, 6.668, 24.289], [7.428, 4.916, 25.395], [10.097, 10.17, 24.288], [9.896, 6.57, 22.096], [6.328, 5.824, 14.047], [7.719, 0.763, 15.772], [2.183, 8.419, 25.396], [7.435, 8.42, 25.388], [4.442, 4.69, 19.678], [8.671, 1.433, 23.806], [6.28, 3.171, 25.824], [0.566, 3.029, 20.014], [5.555, 6.275, 20.578], [3.421, 4.912, 23.815], [9.869, 3.224, 18.409], [2.175, 1.421, 25.403], [3.212, 6.647, 18.088], [1.523, 4.253, 16.638], [7.346, 2.147, 20.555], [9.539, 5.631, 16.577], [3.509, 8.584, 21.659], [1.027, 3.169, 25.826], [5.95, 4.917, 24.011], [0.594, 9.886, 20.367], [2.897, 4.709, 18.279], [4.845, 6.67, 24.294], [0.702, 4.917, 24.013], [6.29, 6.674, 25.816], [1.706, 7.994, 20.838], [9.629, 3.36, 21.85], [3.434, 8.421, 23.812], [5.949, 1.423, 24.012], [4.833, 3.171, 24.303], [1.376, 4.972, 19.846], [4.7, 7.927, 17.955], [4.489, 6.826, 22.157], [6.291, 10.168, 25.818], [4.55, 8.183, 19.958], [5.96, 8.421, 24.0], [7.252, 6.912, 21.599], [7.428, 1.422, 25.395], [6.609, 4.588, 21.081], [4.845, 10.171, 24.296], [8.352, 6.542, 18.052], [3.471, 3.172, 25.784], [8.429, 8.526, 21.753], [8.672, 4.91, 23.807], [8.444, 5.068, 21.676], [1.038, 6.673, 25.82], [4.377, 4.598, 16.794], [3.479, 10.172, 25.768], [1.955, 2.454, 21.511], [0.701, 1.424, 24.012], [3.42, 1.433, 23.817], [0.385, 6.657, 20.232], [0.273, 7.04, 18.244], [2.177, 4.916, 25.402], [8.722, 3.171, 25.775], [4.574, 10.219, 22.227], [0.712, 8.42, 24.003], [1.256, 9.055, 16.319], [8.685, 8.422, 23.802], [8.629, 1.253, 21.655], [5.672, 3.003, 20.173], [9.965, 10.039, 22.206], [1.037, 10.167, 25.819], [10.452, 4.414, 14.503], [2.157, 2.721, 18.826], [0.218, 0.944, 12.914], [7.327, 1.853, 14.084], [6.329, 9.218, 17.323], [3.142, 9.167, 15.321], [9.016, 5.625, 19.769], [6.383, 3.266, 18.195], [3.438, 1.444, 21.784], [4.565, 7.604, 15.543], [6.46, 6.861, 18.793], [10.524, 1.729, 15.57], [1.369, 10.468, 18.687], [5.32, 1.748, 13.114], [6.985, 8.284, 14.764], [10.122, 1.197, 20.301], [4.612, 10.372, 14.972], [3.503, 8.536, 13.219], [6.108, 4.06, 16.598], [7.592, 9.436, 16.098], [4.775, 2.821, 22.077], [8.107, 3.627, 15.426], [9.598, 8.435, 20.092], [5.743, 2.742, 15.257], [0.403, 7.488, 16.424], [8.871, 8.271, 17.023], [10.067, 3.437, 16.518], [4.277, 1.424, 19.927], [7.102, 5.744, 16.575], [2.785, 3.385, 14.22], [3.91, 1.737, 14.79], [5.458, 7.408, 13.846], [1.83, 6.625, 15.567], [2.291, 10.344, 21.357], [8.465, 5.558, 14.714], [1.717, 4.808, 14.699], [3.057, 0.88, 18.316], [6.248, 8.272, 12.324], [3.655, 9.522, 17.4], [7.45, 10.14, 21.537], [9.927, 9.838, 14.616]]}, "run_times": ["melt and quench of 2 cells with the learned potential PET-MAD, 64 runs (183 atoms): 2,606 to 5,944 s each on 4 vCPUs (AMD EPYC, Intel Xeon).", "r²SCAN relaxation, 127 runs (183 atoms): 111 to 763 s each on 16 vCPUs (AMD EPYC, Intel Xeon).", "HSE06 single point, 4 runs (183 atoms): 611 to 882 s each on 16 vCPUs (AMD EPYC, Intel Xeon)."]}